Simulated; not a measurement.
{"formula": "Sc2Ni", "space_group": "P-62m", "property": "optical response and colour of a metal", "method": {"name": "r²SCAN", "program": "dft", "known_error": "In our tests on 21 metals, its reflectance near 633 nm missed the measured one by 4 percentage points in the median, but by 19 to 28 in copper, TiN and AuAl₂, and in an earlier test by 38 in VN."}, "notes": ["The spectrum is that of independent particles, without local fields or spin–orbit coupling. The free electrons' damping isn't calculated, but taken as 0.1 eV. The transitions between bands are smeared by 0.1 eV, and their lifetimes, which would smooth peaks and dips, are left out.", "A reflectance is a flat surface's at normal incidence, and the colour is that of its mirror reflection in daylight. They and ε are means over polarisations. The film is free-standing and has that mean ε, and the sunlight is AM1.5G. The sphere is far smaller than the wavelength, and a value for a range is a mean over photon energy. The dip is the lowest clear local minimum from 390 to 750 nm, and its place is only rough.", "The lowest plasmon is taken as the first energy at which ε₁ rises through zero with an ε₂ under 2, or under 5 if that zero is sharp. The strongest peak of energy loss can lie far higher."], "caution": "The crystal's structure or ground state is in some doubt; see the notes after the results.", "structure": {"cell": {"a": 6.614, "c": 4.461}, "sites": [["Sc", "3f", 0.4076, 0, 0], ["Sc", "3g", 0.7347, 0, 0.5], ["Ni", "1a", 0, 0, 0], ["Ni", "2d", "1/3", "2/3", 0.5]], "relaxed_in": "r²SCAN", "starting_structure": "a calculated one from the Alexandria database"}, "values": {"unscreened_plasma_energy_of_free_electrons_eV": 2.48, "least_unscreened_plasma_energy_over_polarisations_eV": 1.56, "polarisation_of_plasmon_and_onset": "along c", "lowest_plasmon_eV": 7.43, "interband_onset_eV": null, "reflectance_percent": {"450 nm": 47, "550 nm": 44, "633 nm": 46, "650 nm": 46}, "permittivity_at_633_nm": {"ε1": 3.7, "ε2": 16}, "dip_in_reflectance": {"wavelength_nm": 490, "reflectance_percent": 43}, "interband_ε2": {"0.5 eV": 32, "0.75 eV": 16, "1 eV": 19, "1.25 eV": 29, "1.5 eV": 22, "2 eV": 16, "3 eV": 19, "5 eV": 5.8}, "colour_CIELAB": {"L*": 72, "a*": 3, "b*": -3, "C*": 4}, "sunlight_absorbed_by_an_opaque_piece_percent": 49, "daylight_through_a_10_nm_film_percent": 30, "width_of_hyperbolic_range_eV": 0.0, "absorption_of_a_small_sphere_in_water_um2_per_um3": {"400 to 700 nm": 13, "700 to 1350 nm": 6.7}, "mean_interband_ε2_from_800_to_2500_nm": 22}, "ground_state": {"method": "r²SCAN", "program": "dft", "energy_above_hull_meV_per_atom": 43, "magnetic_order": "none"}, "notes_on_the_results": {"notes": ["The free electrons' plasma energy is 2.48 eV (1.6 across c and 3.7 along c). The plasmon is given for light polarised along c, where the crystal conducts best. That polarisation's ε₁ first rises through zero at 1.07 eV, but with an ε₂ of 10 that is too damped to count as a plasmon. The lowest zero that is sharp, or has little loss, is the plasmon at 7.43 eV. By axis, the lowest plasmons are: none under 8 eV (a zero at 0.62 eV is too damped) across c and 7.43 eV (a zero at 1.07 eV is too damped) along c.", "Up to 8 eV, the mean ε₂ of the transitions between bands has local peaks of 29 at 1.3 eV, 19 at 3.0 eV and 4.0 at 7.2 eV. For light polarised along c, the ε₂ of the transitions between bands is already over 1 at 0.3 eV, the lowest energy that is looked at, so no onset is given. A clear window, in which it stays under 1 just above the plasmon, is looked for only where the plasmon lies under 5 eV.", "At 633 nm, by axis, ε is 2.5 + 19i across c and 6.2 + 10i along c. Depending on the polarisation, it reflects 51% across c and 36% along c, a contrast of 15 points.", "The absorption of a small sphere of it in water has no strong, clear peak between 0.5 and 5 eV, but rises to 94 μm² per μm³ by 5 eV. The sphere's plasmon needs ε₁ near −3.5 and a small ε₂.", "From 0.62 eV to 1.07 eV, ε₁ is negative for one polarisation and positive for another, and that is the widest of several such stretches. But to count as hyperbolic it has to be larger in size than ε₂ in both, and no such range is 0.05 eV wide. Within that stretch it comes nearest at 0.94 eV, where ε is 19 + 23i across c and −6.8 + 8.3i along c.", "The remaining notes are on the crystal's structure and ground state.", "The crystal lies 43 meV per atom above another structure of this formula, one built by analogy with a form of Sc₂Pt, in space group Pnma.", "Another structure of this formula, one from the Materials Project in space group Fd-3m, lies 27 meV per atom below the crystal."]}, "run_times": {"this_property": ["r²SCAN single point with independent-particle optics (9 atoms, 490 k-points, 156 bands, k·p interpolation between the k-points): 1.8 min on 4 vCPUs (Intel Xeon)."]}}